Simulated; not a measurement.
{"formula": "BaHfF6", "space_group": "Cmme", "property": "doping limits", "method": {"name": "r²SCAN supercells of the charged native defects, at one k-point, corrected for their size, and set against HSE06's band edges", "program": "VASP 6.6.1, with our DFT code for the band edges and the permittivity, and pydefect 0.10.1 for the correction", "known_error": "Where two crystals' limits differed by 0.75 eV or more, the one with the lower value had reached the higher measured carrier density in 26 of 26 p-type pairs, mostly against three oxides, and 36 of 47 n-type ones, and in wide gaps the limits can be too hopeful by 0.7 eV or more."}, "notes": ["The limits are from vacancies of Ba, Hf and F; interstitial Ba, Hf and F; the antisites F on Ba, F on Hf, Ba on F, Hf on F, Hf on Ba and Ba on Hf. Net charges are in brackets, with any spin. With its electrons paired, each is taken at its usual charges, or, if it has none, at growing charges of both signs, up to one that is too great for it, and beyond 4 only as far as its ions' full charges lead. Unpaired electrons are tried where one of those states has a level for them. A listed state needn't be the defect's stable one anywhere in the gap, and at a high charge may include carriers that the host traps beside it. The supercell has 96 atoms, and its images lie 10.9 Å apart. There, at one mean-value k-point, away from Γ, VASP relaxed 94 defect structures with PBEsol, and then, with r²SCAN, each defect's best at each charge that it held. A relaxation stops, often at its first step in the second functional, once it is predicted to gain under 4 meV more in the first or 8 meV in the second, and that gain is counted. One that runs out of steps may have up to 50 meV left. The size correction (after Kumagai and Oba) uses a static permittivity of 8.2 to 13.3 by axis.", "A limit is the Fermi level at which the first of these native defects costs nothing, and says nothing of whether a dopant dissolves or is shallow. The growth may be as rich in F as the element is at 0 K, and isn't limited by the hot gas.", "The remaining notes are on the crystal's structure and ground state.", "The gap of a halide in r²SCAN is typically 25 to 35% too narrow, by our tests.", "With spin–orbit coupling a gap in r²SCAN is usually too narrow, so it needn't be nearer the real one than the gap without."], "values": {"host_band_gap_eV": 9.53, "p_type_limit_above_valence_band_eV": null, "n_type_limit_below_conduction_band_eV": 1.93, "growth_for_these_limits": "the best for each doping", "are_only_lower_bounds": true}, "structure": {"cell": {"a": 7.578, "b": 11.487, "c": 5.459}, "sites": [["Ba", "4g", 0, 0.25, 0.4375], ["Hf", "4a", 0.25, 0, 0], ["F", "8m", 0, 0.0656, 0.1571], ["F", "16o", 0.1922, 0.1259, 0.7525]], "relaxed_in": "r²SCAN", "starting_structure": "a calculated one from the Materials Project"}, "ground_state": {"method": "r²SCAN", "program": "our DFT code", "energy_above_hull_meV_per_atom": 9, "magnetic_order": "none"}, "notes_on_the_results": {"notes": ["Aligned by the mean electrostatic potential, HSE06's valence-band top lies 1.04 eV below r²SCAN's, and its conduction-band bottom 0.51 eV above r²SCAN's, whose gap is 7.98 eV with the supercell's settings. These values leave out spin–orbit coupling, which narrows the ground state's gap by 0.13 eV. HSE06 can make a gap this wide too narrow, and both limits too hopeful. In our tests the limits were up to 0.7 eV too hopeful in main-group oxides and nitrides, and the gaps fell shortest in salts, while those of titanates and a tantalate were about right. The chemical potentials are bounded by the crystal's competing phases, calculated in our DFT code with r²SCAN at 0 K. Any lower form of its own formula is ignored.", "p-type limit: not settled, since the whole cell rearranged around F on Ba (3+) and F on Ba (2+), which might pin first. The structures that did settle put it at 1.38 eV or more, counted from the valence-band top into the gap. With the Fermi level at that value, the F vacancy (+) costs nothing. This is with chemical potentials, counted from the elements at 0 K, of −13.08 eV for Ba, −20.38 eV for Hf and 0.00 eV for F, in equilibrium with F₂, solid Ba₂HfF₈ (structure by analogy) and solid HfF₄ (structure by analogy).", "In that growth, with the Fermi level at the valence-band top, the formation energies, in the order in which the donors would pin it, are −1.38 eV for the F vacancy (+), −1.57 eV for Hf on Ba (2+), −2.15 eV for Hf on Ba (3+, spin 1/2), −0.55 eV for interstitial F (+), −1.37 eV for interstitial Hf (4+), −1.42 eV for Hf on F (5+), 0.07 eV for Ba on F (3+), 0.38 eV for F on Ba (+, spin 1), 1.39 eV for interstitial Ba (2+), 3.97 eV for Hf on F (4+, spin 1/2), 4.25 eV for interstitial Hf (3+, spin 1/2), 10.18 eV for Hf on F (3+), 7.24 eV for Ba on F (2+, spin 1/2), 3.65 eV for F on Hf (+, spin 1), 5.36 eV for Hf on Ba (+, spin 1/2), 16.26 eV for Hf on F (2+, spin 1/2), 9.19 eV for interstitial Ba (+, spin 1/2), 14.53 eV for Ba on F (+) and 23.83 eV for Hf on F (+). Around the F vacancy (+), one F atom nearby moves 2.2 Å, into the empty site (so that the vacancy is then on that atom's site), and then has 1 Hf at 2.00 Å and 1 Ba at 2.73 Å.", "n-type limit: 1.93 eV, counted from the conduction-band bottom into the gap. With the Fermi level there, the Ba vacancy (2−) costs nothing. This is in the growth that favours n-type doping most, with chemical potentials, counted from the elements at 0 K, of −2.89 eV for Ba, 0.00 eV for Hf and −5.09 eV for F, in equilibrium with elemental Hf, solid Ba₂HfF₈ (structure by analogy) and solid HfF₄ (structure by analogy). The limit depends on how stable solid Ba₂HfF₈ and solid HfF₄ really are, for which only a predicted structure was used.", "In that growth, with the Fermi level at the conduction-band bottom, the formation energies, in the order in which the acceptors would pin it, are −3.86 eV for the Ba vacancy (2−), −1.33 eV for interstitial F (−), −2.60 eV for F on Ba (3−), −1.67 eV for the Hf vacancy (4−), −0.76 eV for Ba on Hf (2−), −0.27 eV for the F vacancy (−), 3.25 eV for F on Hf (4−, spin 1/2), 1.84 eV for F on Ba (2−, spin 1/2), 3.41 eV for Hf on F (3−), 4.02 eV for the Hf vacancy (3−, spin 1/2), 5.71 eV for Ba on F (3−), 4.03 eV for Hf on F (2−, spin 1/2), 5.41 eV for Ba on F (2−, spin 1/2), 8.98 eV for F on Hf (3−), 4.89 eV for Hf on F (−), 5.17 eV for the Ba vacancy (−, spin 1/2), 6.43 eV for Ba on F (−, spin 1), 6.45 eV for Ba on Hf (−, spin 1/2), 15.26 eV for F on Hf (2−, spin 1/2), 8.96 eV for F on Ba (−) and 22.41 eV for F on Hf (−, spin 1). Where a defect costs more at a greater charge, by these energies it never takes that charge with the Fermi level in the gap. For a lower form of Hf on F (3−) and Hf on F (4−) there is only a rough estimate from PBEsol, by which each would pin the Fermi level later. Around the Ba vacancy (2−), its 10 nearest F (at first 2.61 to 2.92 Å away) move about 0.1 Å outwards.", "F on Hf (3+) and F on Hf (2+) are left out, since each doesn't hold that charge here, and takes electrons from the valence band or from distant atoms. F on Hf (5−) is left out, since it gave no energy, so a limit may in truth lie deeper in the gap. Whether a defect holds a charge was tested only in PBEsol or r²SCAN, so a state that is left out might be held with the Fermi level between r²SCAN's band edge and HSE06's. One of the runs for each of F on Hf (+, spin 1), F on Ba (3−) and Hf on F (2−, spin 1/2) gave no usable energy, so a cheaper form may have been missed. A hole or an electron in a wide orbital that is made of a band's own states is taken to move with that band's edge from r²SCAN to HSE06. The formation energies above include that change, which is 1.04 eV for the Ba vacancy (−, spin 1/2).", "The remaining notes are on the crystal's structure and ground state.", "The crystal lies 9 meV per atom above another structure of this formula, one built by analogy with a form of BaZrF₆, in space group P2_1/c."]}, "run_times": {"this_property": ["Our DFT code, r²SCAN single point (16 atoms, 48 k-points): 10 s on 4 vCPUs (AMD EPYC).", "Our DFT code, HSE06 single point with band energies (16 atoms, 36 k-points, bands at 4 k-points): 68 s on 16 vCPUs (AMD EPYC).", "Our DFT code, r²SCAN single point with band energies (16 atoms, 90 k-points, bands at 4 k-points): 14 s on 4 vCPUs (AMD EPYC).", "Our DFT code, r²SCAN DFPT Γ-point phonons, permittivity and Born charges with their ground state (16 atoms, 48 k-points, further k-points of its own for the field's response): 31 s on 16 vCPUs (AMD EPYC).", "pydefect, finite-size charge corrections, 135 runs: 2 to 4 s each on 4 vCPUs, summing to 5.4 min.", "Its runs, timed or not, include those on the perfect crystal, and any on an element, but not those behind its hull of competing phases."]}}